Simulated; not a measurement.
{"formula": "YRh4In", "space_group": "F-43m", "property": "electric field gradients and quadrupole couplings", "method": {"name": "r²SCAN", "program": "dft", "known_error": "In our tests on 74 crystals, 83 quadrupole couplings of various elements lay typically 10% from the measured ones, and within 25% four times in five, though small ones can be far off."}, "notes": ["The gradients are for atoms at rest. Vzz is the tensor's principal value of largest size.", "Spin–orbit coupling is left out, which can move the gradients at and beside In. In our tests it moved some heavy elements' by next to nothing, and Bi's in Bi₂Se₃ by over half."], "caution": "Some of these results are doubtful; see the notes after them.", "structure": {"cell": {"a": 7.41}, "sites": [["Y", "4a", 0, 0, 0], ["Rh", "16e", 0.6242, 0.6242, 0.6242], ["In", "4c", 0.25, 0.25, 0.25]], "relaxed_in": "r²SCAN", "starting_structure": "a calculated one from the Alexandria database"}, "values": {"sites": {"Y": {"Vzz_1e21_V_per_m2": 0.0}, "Rh": {"Vzz_1e21_V_per_m2": -0.49, "asymmetry": 0.0, "Vzz_axis": "along ⟨111⟩"}, "In": {"Vzz_1e21_V_per_m2": 0.0}}}, "ground_state": {"method": "r²SCAN", "program": "dft", "energy_above_hull_meV_per_atom": 51, "magnetic_order": "none"}, "notes_on_the_results": {"notes": ["At Rh, a coarser mesh of k-points changes the gradient by 12%.", "Among the atoms of Rh, Vzz lies along 4 different directions.", "By Löwdin's projections, Rh's d orbitals hold 8.30 electrons, and dxy + dx²−y² − (dxz + dyz)/2 − dz² is +0.27, with z along the axis of Vzz. These counts move charge from anions to cations, so they compare only between sites with like neighbours, and to about 0.03 electron. A positive imbalance makes Vzz more positive, but uneven p orbitals, which aren't counted, often outweigh it."]}, "run_times": {"this_property": ["r²SCAN single point with electric field gradients, 2 runs (6 atoms): 13 s (12×12×12 k-mesh) and 23 s (16×16×16 k-mesh) on 4 vCPUs (AMD EPYC).", "r²SCAN single point (6 atoms, 1,024 k-points): 11 s on 4 vCPUs (AMD EPYC).", "Together these used 3.1 vCPU-minutes."]}}